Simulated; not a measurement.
{"formula": "Sc4Ru2Cu", "space_group": "R-3m", "property": "relaxed structure and formation energy", "method": {"name": "r²SCAN", "program": "dft", "known_error": "On alloys and other crystals with few anions or none in our tests, it missed measured formation enthalpies by 0.05 eV per atom and volumes by 1.5% on average. Its competing phases and elements may have used any of our builds. Put on one zero, their energies agreed within 0.13 meV per atom in nine of ten, but about one magnetic run in fifty ended in another state."}, "notes": ["A learned potential took the relaxation's first steps, and DFT finished it. No distortion of lower symmetry was looked for, except any that an order of spins or orbitals brings, so the crystal may be unstable against one.", "The hull is built from a list of measured and predicted phases of these elements, in the same method. Most of those were relaxed by a learned potential and then loosely by DFT, which in a few left the potential's cell as it was.", "In our tests the cohesive energies of 22 transition metals missed by 0.4 eV per atom on average, and a compound carries its elements' errors in proportion.", "The states at the Fermi level are averaged over about 0.1 eV.", "A label such as Sc1 counts that element's sites, in the structure's order.", "The formation energy is relative to hcp Sc (ferromagnetic in r²SCAN, unlike the real metal; the moments lower that metal by about 40 meV per Sc atom), hcp Ru and fcc Cu.", "Our list of phases has no other structure of this formula, so none was compared."], "values": {"formation_energy_eV_per_atom": -0.408, "energy_above_hull_meV_per_atom": 88, "cohesive_energy_eV_per_atom": 5.06, "band_gap_eV": 0.0, "states_at_fermi_level_per_eV_per_atom": 0.68, "unenhanced_sommerfeld_coefficient_mJ_per_K2_per_mol_of_atoms": 1.61, "density_g_per_cm3": 5.75, "volume_Å3_per_atom": 18.38, "magnetic_order": "none", "dimensions_of_bonding": 3, "is_polar": false, "nearest_neighbours_Å": {"Sc–Ru": 2.71, "Sc–Cu": 2.79}, "neighbours": {"Sc1": "4 Ru (1 at 2.72 and 3 at 2.82 Å), 1 Cu at 2.79 Å and 6 Sc (3 at 3.10 and 3 at 3.17 Å)", "Sc2": "4 Ru (3 at 2.71 and 1 at 2.73 Å), 3 Cu at 2.80 Å and 6 Sc (3 at 3.17 and 3 at 3.29 Å)", "Ru": "8 Sc at 2.71 to 2.82 Å and 3 Cu at 3.13 Å", "Cu": "8 Sc (2 at 2.79 and 6 at 2.80 Å) and 6 Ru at 3.13 Å"}, "lowest_mixture_of_other_formulas": [{"formula": "Sc2RuCu", "space_group": "P4/mmm", "share_of_atoms": 0.571, "formation_energy_eV_per_atom": -0.488, "structure_is_from": "OQMD"}, {"formula": "Sc2Ru", "space_group": "I4/mmm", "share_of_atoms": 0.429, "formation_energy_eV_per_atom": -0.506, "structure_is_from": "OQMD"}], "energy_above_that_mixture_meV_per_atom": 88}, "structure": {"cell": {"a": 4.528, "c": 21.738}, "sites": [["Sc", "6c", 0, 0, 0.1284], ["Sc", "6c", 0, 0, 0.3794], ["Ru", "6c", 0, 0, 0.2538], ["Cu", "3a", 0, 0, 0]], "relaxed_in": "r²SCAN", "before_relaxation": {"source": "a calculated one from the Alexandria database", "space_group": "R-3m", "cell": {"a": 4.552, "c": 21.936}, "sites": [["Sc", "6c", 0, 0, 0.1283], ["Sc", "6c", 0, 0, 0.3793], ["Ru", "6c", 0, 0, 0.2534], ["Cu", "3a", 0, 0, 0]]}}, "notes_on_the_results": {"notes": ["No lower state came from starting with parallel or opposed spins."]}, "run_times": {"relaxation_and_ground_state": ["The learned potential PET-MAD, first guess at the structure, which DFT may not use (7 atoms): 10 s on 4 vCPUs (AMD EPYC).", "r²SCAN single point, 11 runs: from 7 s (7 atoms, 108 k-points, spin-polarised) to 13 s (7 atoms, 864 k-points) on 4 vCPUs (AMD EPYC), summing to 1.7 min.", "r²SCAN relaxation (7 atoms, 320 k-points, 5 steps): 16 s on 4 vCPUs (AMD EPYC).", "r²SCAN single point with band energies (7 atoms, 392 k-points, bands at 180 k-points): 14 s on 4 vCPUs (AMD EPYC).", "Together these used 9.5 vCPU-minutes."]}}